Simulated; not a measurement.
{"formula": "Rb2CO3", "space_group": "P2_1/c", "property": "electric field gradients and quadrupole couplings", "method": {"name": "r²SCAN", "program": "dft", "known_error": "In our tests on 74 crystals, 83 quadrupole couplings of various elements lay typically 10% from the measured ones, and within 25% four times in five, though small ones can be far off."}, "notes": ["The gradients are for atoms at rest. Vzz is the tensor's principal value of largest size. A coupling is the size of eQVzz/h, for the isotope's tabulated quadrupole moment Q (Stone, IAEA, INDC(NDS)-0833, 2021). A site's number counts its element's sites in the structure's order.", "The remaining notes are on the crystal's structure and ground state.", "The gap in r²SCAN is typically 20 to 30% too narrow, by our tests."], "caution": "Some of these results are doubtful; see the notes after them.", "values": {"sites": {"Rb1": {"Vzz_1e21_V_per_m2": 3.02, "asymmetry": 0.88, "Vzz_axis": "at 86° to its shortest bond (to O)", "isotope": "87Rb", "quadrupole_coupling_size_MHz": 9.75, "highest_NQR_line_MHz": 5.47}, "Rb2": {"Vzz_1e21_V_per_m2": 6.05, "asymmetry": 0.36, "Vzz_axis": "towards a neighbouring C", "isotope": "87Rb", "quadrupole_coupling_size_MHz": 19.5, "highest_NQR_line_MHz": 9.98}, "C": {"Vzz_1e21_V_per_m2": 3.06, "asymmetry": 0.03}, "O1": {"Vzz_1e21_V_per_m2": -12.4, "asymmetry": 0.9, "isotope": "17O", "quadrupole_coupling_size_MHz": 7.67, "highest_NQR_line_MHz": 2.06}, "O2": {"Vzz_1e21_V_per_m2": -12.3, "asymmetry": 0.96, "isotope": "17O", "quadrupole_coupling_size_MHz": 7.62, "highest_NQR_line_MHz": 2.03}, "O3": {"Vzz_1e21_V_per_m2": -12.4, "asymmetry": 0.94, "isotope": "17O", "quadrupole_coupling_size_MHz": 7.66, "highest_NQR_line_MHz": 2.05}}}, "structure": {"cell": {"a": 5.866, "b": 10.044, "c": 7.399, "beta": 98.32}, "sites": [["Rb", "4e", 0.2371, 0.2258, 0.474], ["Rb", "4e", 0.2596, 0.5824, 0.3102], ["C", "4e", 0.2521, 0.5823, 0.7401], ["O", "4e", 0.089, 0.6332, 0.8177], ["O", "4e", 0.2379, 0.0397, 0.1826], ["O", "4e", 0.4301, 0.6528, 0.7164]], "relaxed_in": "r²SCAN", "starting_structure": "a measured one from the Crystallography Open Database"}, "ground_state": {"method": "r²SCAN", "program": "dft", "energy_above_hull_meV_per_atom": 0, "magnetic_order": "none"}, "notes_on_the_results": {"notes": ["Where the asymmetry is near 1, Vzz's sign and axis say little."]}, "run_times": {"this_property": ["r²SCAN single point with electric field gradients (24 atoms, 90 k-points): 10 s on 16 vCPUs (AMD EPYC)."]}}